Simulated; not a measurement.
{"formula": "Sr2Pt3AlGe4", "space_group": "P-4m2", "property": "electric field gradients and quadrupole couplings", "method": {"name": "r²SCAN", "program": "dft", "known_error": "These runs use's own PAW data, which differ from the ground state's."}, "notes": ["The gradients are for atoms at rest. Vzz is the tensor's principal value of largest size. A coupling is the size of eQVzz/h, for the isotope's tabulated quadrupole moment Q (Stone, IAEA, INDC(NDS)-0833, 2021). A site's number counts its element's sites in the structure's order.", "Spin–orbit coupling is left out, which can move the gradients at and beside Pt. In our tests it moved some heavy elements' by next to nothing, and Bi's in Bi₂Se₃ by over half."], "caution": "Some of these results are doubtful; see the notes after them.", "values": {"sites": {"Sr": {"Vzz_1e21_V_per_m2": 2.58, "asymmetry": 0.49, "isotope": "87Sr", "quadrupole_coupling_size_MHz": 19.1, "highest_NQR_line_MHz": 3.11}, "Pt1": {"Vzz_1e21_V_per_m2": -4.21, "asymmetry": 0.0, "Vzz_axis": "along c"}, "Pt2": {"Vzz_1e21_V_per_m2": -6.5, "asymmetry": 0.08, "Vzz_axis": "along c (towards a neighbouring Ge)"}, "Al": {"Vzz_1e21_V_per_m2": -1.69, "asymmetry": 0.0, "isotope": "27Al", "quadrupole_coupling_size_MHz": 5.99, "highest_NQR_line_MHz": 1.8}, "Ge1": {"Vzz_1e21_V_per_m2": -7.63, "asymmetry": 0.0, "isotope": "73Ge", "quadrupole_coupling_size_MHz": 36.1, "highest_NQR_line_MHz": 6.02}, "Ge2": {"Vzz_1e21_V_per_m2": -5.64, "asymmetry": 0.0, "isotope": "73Ge", "quadrupole_coupling_size_MHz": 26.7, "highest_NQR_line_MHz": 4.45}, "Ge3": {"Vzz_1e21_V_per_m2": -1.44, "asymmetry": 0.19, "isotope": "73Ge", "quadrupole_coupling_size_MHz": 6.84, "highest_NQR_line_MHz": 1.14}}}, "structure": {"cell": {"a": 4.326, "c": 10.573}, "sites": [["Sr", "2g", 0, 0.5, 0.2541], ["Pt", "1a", 0, 0, 0], ["Pt", "2g", 0, 0.5, 0.6211], ["Al", "1b", 0.5, 0.5, 0], ["Ge", "1c", 0.5, 0.5, 0.5], ["Ge", "1d", 0, 0, 0.5], ["Ge", "2g", 0, 0.5, 0.8605]], "relaxed_in": "r²SCAN", "starting_structure": "a calculated one from the Alexandria database"}, "ground_state": {"method": "r²SCAN", "program": "dft", "energy_above_hull_meV_per_atom": 75, "magnetic_order": "none"}, "notes_on_the_results": {"notes": ["At Pt1, a coarser mesh of k-points changes the gradient by 5%.", "By Löwdin's projections in the DFT code, Pt1's d orbitals hold 9.04 electrons, and dxy + dx²−y² − (dxz + dyz)/2 − dz² is +0.02, with z along the axis of Vzz; Pt2's d orbitals hold 8.97 electrons, and dxy + dx²−y² − (dxz + dyz)/2 − dz² is −0.06, with z along the axis of Vzz. These counts move charge from anions to cations, so they compare only between sites with like neighbours, and to about 0.03 electron. A positive imbalance makes Vzz more positive, but uneven p orbitals, which aren't counted, often outweigh it.", "The gradient at Pt1 and Pt2 is what is left of large parts that cancel.", "At Sr, Al, Ge1, Ge2 and Ge3, a coarser mesh of k-points may change the gradient by up to a quarter, or by 0.04 × 10²¹ V/m² where it is small.", "We haven't compared a gradient at Pt1 and Pt2 with measurement, so the known error doesn't cover it."]}, "run_times": {"this_property": ["r²SCAN single point with electric field gradients (10 atoms, 1,960 k-points): 90 s on 4 vCPUs (Intel Xeon).", "r²SCAN single point with electric field gradients on a coarser k-mesh as a check (10 atoms, 968 k-points): 2.0 min on 4 vCPUs (Intel Xeon).", "r²SCAN single point (10 atoms, 432 k-points): 54 s on 4 vCPUs (Intel Xeon).", "Together these used 18 vCPU-minutes."]}}